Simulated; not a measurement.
{"formula": "NdSiBO5", "space_group": "P3_1", "property": "band gap", "method": {"name": "HSE06, without phonons or spin–orbit coupling", "program": "our DFT code"}, "notes": ["Real 4f levels can lie within the gap, and absorb light below it.", "The remaining notes are on the crystal's structure and ground state.", "Nd is calculated as trivalent, with its 4f electrons held in the core, so their moment and levels are left out. Its PAW file is pslibrary's, regenerated with an added f projector that was set by agreement with VASP."], "caution": "The crystal's structure or ground state is in some doubt; see the notes after the results.", "structure": {"cell": {"a": 6.831, "c": 6.623}, "sites": [["Nd", "3a", 0.0007, 0.4169, 0], ["Si", "3a", 0.4167, -0.0017, 0.1643], ["B", "3a", 0.1162, 0.1, 0.3626], ["O", "3a", 0.0673, 0.0127, 0.5655], ["O", "3a", 0.1395, 0.3315, 0.3491], ["O", "3a", 0.1481, 0.6043, 0.6647], ["O", "3a", 0.3514, 0.1557, 0.3082], ["O", "3a", 0.5252, 0.3903, 0.6676]], "relaxed_in": "r²SCAN", "starting_structure": "a calculated one from the Materials Project"}, "values": {"band_gap_eV": 7.21, "gap_type": "indirect", "valence_top_at": "K", "conduction_bottom_at": "Γ", "least_direct_gap_eV": 7.25, "least_direct_gap_at": "Γ"}, "ground_state": {"method": "r²SCAN", "program": "our DFT code", "energy_above_hull_meV_per_atom": 0, "band_gap_eV": 6.06, "magnetic_order_without_4f_moments": "none"}, "notes_on_the_results": {"notes": ["The remaining notes are on the crystal's structure and ground state.", "Learned potentials relaxed some other structures of this formula and put them higher, and DFT didn't calculate them, so one may still be lower."], "on_the_method": {"known_error": "In our tests on 19 crystals other than halides to which it gave over 6 eV, HSE06 missed the measured gap, mostly an edge of absorption, by 0.65 eV on average, and was usually too narrow."}}, "run_times": {"this_property": ["Our DFT code, HSE06 single point with band energies (24 atoms, 3×3×3 k-mesh, bands at 3 k-points): 55 s on 16 vCPUs (AMD EPYC)."]}}